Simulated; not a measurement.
{"material": "amorphous Al₀.₆Si₀.₄O₀.₆₈N₀.₆₈ on Si", "family": "amorphous insulators on silicon, germanium and other cubic channels", "design": {"channel": "Si", "host": "Al", "guest": "Si", "share": 0.4, "nitrogen": 0.5}, "what": "one periodic stack of amorphous Al₀.₆Si₀.₄O₀.₆₈N₀.₆₈ and Si(001), with two interfaces", "formula": "Al37N49O48Si113", "method": "A stack is periodic, with two abrupt interfaces on Si(001), and has no native oxide, interlayer, hydrogen or fixed charge. The insulator has just enough extra anions to take the electrons of the faces' cut bonds. The insulator was melted and quenched between the faces by the learned potential PET-MAD, with every mass set to 25 u, under restraints that keep the channel whole, its back bonds free of anions, the anions apart and the film unpolarised. Then r²SCAN relaxed it for up to about eight steps at one k-point, with the channel's inner planes held, and lined up the two sides by the potentials at their atoms. The insulator's edges are medians over 6 cells of the glass alone, which PET-MAD quenched and r²SCAN relaxed. They are from PBE0 with 1/ε∞ of exact exchange, in one snapshot of PET-MAD's zero-point and 300 K vibrations. The channel's edges are HSE06's at r²SCAN's lattice, with the valence edge raised as spin–orbit coupling raises r²SCAN's. The code is our DFT code, but for the channel's lattice and spin–orbit shift and the glass's ε∞, which are VASP's.", "check_against_measurements": {"summary": "This method failed its check, against internal photoemission from one group on 12 channels and photoemission from seven groups on silicon. Between channels, a change in the insulator's conduction edge over the channel's valence edge was 0.68 eV off (root mean square), where 0.5 was allowed and predicting no change gives 0.70. A change of insulator was 0.69 eV off for electrons, against 0.64, and 0.87 for holes, against 0.92. Without silica, both were about twice as far off as predicting no change. Against internal photoemission, the conduction edges of insulators other than silica lay 0.5 eV too low on silicon, on average, and 0.5 eV too high on germanium. Barriers for holes were 0.7 eV too high on average, and Al₂O₃'s and HfO₂'s on silicon 0.9 to 2.3 eV too high. Nine of the alloy channels weren't compared, SiGe among them. The channel's gap, which the barrier for electrons subtracts, is unchecked, as are the density, the permittivity and the bonds.", "properties": {}}, "caveats": ["The potential feels no long-range field, and it sets where the ions near the interface end up, and so the interface's dipole. Melting eight pairs again in r²SCAN moved their mean barriers by up to 0.7 eV, and the standard errors leave that out.", "A stack has a gap if r²SCAN gives it over 0.3 eV at its one k-point. The others are averaged in, and the mean is unsound if they are the majority.", "By our own rule, a cell is partly crystallised if its cations' strongest Bragg peak is over half a perfect crystal's. Glassy ones have 0.15 to 0.4 of it, and some lie between.", "The hybrid's gaps of these glasses can miss those of real films by about 2 eV either way. Silica's is 9.9 eV against a measured 8.9 (Afanas'ev and Stesmans, 2000)."], "why_null": "On silicon, melts by this potential put the conduction edges of Al₂O₃, AlN and ZrO₂ 0.9 to 1.7 eV below those from internal photoemission, so such melts' barriers are left null where the cations are mostly Al or mostly Zr.", "against_photoemission": "This very pair wasn't compared. In the check's Al₂O₃ on Si, the insulator's conduction edge over the channel's valence edge is 1.37 eV below the median of 4 series of measurements (whose values span 0.6 eV), and the barrier for holes is 1.87 eV above the median of 6 series of measurements (whose values span 1.0 eV). In the check's AlN on Si, the insulator's conduction edge over the channel's valence edge is 1.70 eV below one group's measured value, and the barrier for holes is 0.53 eV below what follows from that group's gap of the insulator. Nitrogen moves the valence edge, and this design may miss by another amount.", "this_stack": {"electron_barrier_ev": null, "hole_barrier_ev": null, "r2scan_gap_at_one_k_point_ev": 0.313}, "mean_of_all_stacks": {"electron_barrier_ev": null, "hole_barrier_ev": null, "percent_with_a_gap": 60.0}, "partly_crystallised": false, "strongest_bragg_peak_of_the_cations": 0.178, "mean_atom_of_the_channel_faces": {"bonds_to_insulator_anions": 1.875, "bonds_to_insulator_cations": 0.188, "bonds_along_the_face": 0.0, "share_with_under_four_bonds": 0.125}, "largest_force_left_ev_angstrom": 0.09, "quench_ps": 13.8, "structure_from_learned_potential": {"lattice_angstrom": [[10.88, 0.0, 0.0], [0.0, 10.88, 0.0], [0.0, 0.0, 32.235]], "sites_fractional": [["Si", 0.0185, 0.0309, 0.4259], ["Si", 0.2182, 0.2625, 0.423], ["Si", 0.0354, 0.5494, 0.4228], ["Si", 0.2524, 0.7507, 0.415], ["Si", 0.451, 0.9624, 0.4211], ["Si", 0.7578, 0.2739, 0.4224], ["Si", 0.5421, 0.5253, 0.4305], ["Si", 0.7314, 0.7443, 0.4166], ["Si", 0.1152, 0.3885, 0.3765], ["Si", 0.3597, 0.1303, 0.3841], ["Si", 0.1214, 0.8848, 0.38], ["Si", 0.3876, 0.6178, 0.3822], ["Si", 0.623, 0.3825, 0.3813], ["Si", 0.8721, 0.1291, 0.3833], ["Si", 0.6087, 0.8762, 0.378], ["Si", 0.8782, 0.6323, 0.3802], ["Si", 0.9962, 0.2518, 0.3377], ["Si", 0.2493, 0.0046, 0.3376], ["Si", 0.0008, 0.7556, 0.3376], ["Si", 0.2558, 0.5007, 0.3378], ["Si", 0.4961, 0.2482, 0.3405], ["Si", 0.7463, 0.0021, 0.3395], ["Si", 0.4977, 0.7449, 0.3362], ["Si", 0.7552, 0.5012, 0.3382], ["Si", 0.125, 0.125, 0.2953], ["Si", 0.375, 0.375, 0.2953], ["Si", 0.125, 0.625, 0.2953], ["Si", 0.375, 0.875, 0.2953], ["Si", 0.625, 0.125, 0.2953], ["Si", 0.875, 0.375, 0.2953], ["Si", 0.625, 0.625, 0.2953], ["Si", 0.875, 0.875, 0.2953], ["Si", 0.0, 0.0, 0.2531], ["Si", 0.25, 0.25, 0.2531], ["Si", 0.0, 0.5, 0.2531], ["Si", 0.25, 0.75, 0.2531], ["Si", 0.5, 0.0, 0.2531], ["Si", 0.75, 0.25, 0.2531], ["Si", 0.5, 0.5, 0.2531], ["Si", 0.75, 0.75, 0.2531], ["Si", 0.125, 0.375, 0.2109], ["Si", 0.375, 0.125, 0.2109], ["Si", 0.125, 0.875, 0.2109], ["Si", 0.375, 0.625, 0.2109], ["Si", 0.625, 0.375, 0.2109], ["Si", 0.875, 0.125, 0.2109], ["Si", 0.625, 0.875, 0.2109], ["Si", 0.875, 0.625, 0.2109], ["Si", 0.0, 0.25, 0.1688], ["Si", 0.25, 0.0, 0.1688], ["Si", 0.0, 0.75, 0.1688], ["Si", 0.25, 0.5, 0.1688], ["Si", 0.5, 0.25, 0.1688], ["Si", 0.75, 0.0, 0.1688], ["Si", 0.5, 0.75, 0.1688], ["Si", 0.75, 0.5, 0.1688], ["Si", 0.125, 0.125, 0.1266], ["Si", 0.375, 0.375, 0.1266], ["Si", 0.125, 0.625, 0.1266], ["Si", 0.375, 0.875, 0.1266], ["Si", 0.625, 0.125, 0.1266], ["Si", 0.875, 0.375, 0.1266], ["Si", 0.625, 0.625, 0.1266], ["Si", 0.875, 0.875, 0.1266], ["Si", 0.0043, 0.995, 0.0845], ["Si", 0.2503, 0.2503, 0.081], ["Si", 0.002, 0.496, 0.083], ["Si", 0.2501, 0.755, 0.0844], ["Si", 0.5014, 0.999, 0.0813], ["Si", 0.7574, 0.2487, 0.0864], ["Si", 0.5025, 0.495, 0.0849], ["Si", 0.7515, 0.7536, 0.0869], ["Si", 0.1315, 0.38, 0.0368], ["Si", 0.3942, 0.1414, 0.0361], ["Si", 0.1326, 0.882, 0.0385], ["Si", 0.375, 0.6243, 0.0462], ["Si", 0.6456, 0.3811, 0.0445], ["Si", 0.8879, 0.1292, 0.0451], ["Si", 0.6367, 0.8717, 0.0414], ["Si", 0.8827, 0.6396, 0.0462], ["Si", 0.0201, 0.231, 0.9965], ["Si", 0.2273, 0.0499, 0.0048], ["Si", 0.0275, 0.7303, 0.999], ["Si", 0.2472, 0.5273, 0.9972], ["Si", 0.5608, 0.2471, 0.9958], ["Si", 0.7512, 0.0212, 0.0035], ["Si", 0.5276, 0.716, 0.0055], ["Si", 0.744, 0.5353, 0.0033], ["Si", 0.8736, 0.4723, 0.7214], ["O", 0.0968, 0.3673, 0.8282], ["Si", 0.1527, 0.161, 0.9166], ["Si", 0.1081, 0.4127, 0.8776], ["O", 0.1328, 0.6195, 0.7917], ["N", 0.2582, 0.4147, 0.7573], ["O", 0.7931, 0.006, 0.8093], ["O", 0.2555, 0.6423, 0.6105], ["Al", 0.2557, 0.6118, 0.669], ["O", 0.3772, 0.0048, 0.8321], ["N", 0.5672, 0.3092, 0.6494], ["O", 0.4745, 0.1779, 0.5913], ["N", 0.3757, 0.4154, 0.5987], ["Si", 0.3833, 0.3969, 0.4947], ["Si", 0.6521, 0.2901, 0.7477], ["N", 0.4729, 0.0357, 0.662], ["Al", 0.8766, 0.1218, 0.6105], ["Si", 0.6242, 0.5075, 0.7677], ["O", 0.4942, 0.6481, 0.9063], ["Al", 0.86, 0.8585, 0.9311], ["N", 0.1391, 0.1385, 0.9717], ["O", 0.2218, 0.5204, 0.8733], ["Al", 0.2542, 0.8353, 0.727], ["Al", 0.6115, 0.2718, 0.593], ["Si", 0.5119, 0.1837, 0.6797], ["O", 0.7221, 0.906, 0.7061], ["Si", 0.6201, 0.6745, 0.6158], ["O", 0.4825, 0.7111, 0.5961], ["Si", 0.8568, 0.8886, 0.4923], ["O", 0.6834, 0.1995, 0.7861], ["N", 0.025, 0.473, 0.4685], ["Si", 0.0935, 0.286, 0.5674], ["N", 0.1609, 0.6425, 0.4383], ["O", 0.464, 0.4323, 0.8873], ["Al", 0.2181, 0.2927, 0.7971], ["Al", 0.6343, 0.0288, 0.8931], ["O", 0.1704, 0.1546, 0.7679], ["Al", 0.9455, 0.3866, 0.8028], ["N", 0.9166, 0.9621, 0.5959], ["N", 0.9128, 0.0807, 0.6666], ["Al", 0.9885, 0.5809, 0.9436], ["N", 0.5248, 0.389, 0.7539], ["Al", 0.0552, 0.0294, 0.7692], ["O", 0.6404, 0.1196, 0.9905], ["O", 0.02, 0.1139, 0.9004], ["O", 0.3515, 0.8551, 0.4373], ["N", 0.7474, 0.422, 0.7511], ["N", 0.6453, 0.9576, 0.6089], ["N", 0.3809, 0.2646, 0.5238], ["Si", 0.7502, 0.5063, 0.8549], ["O", 0.4482, 0.7904, 0.9704], ["Al", 0.5033, 0.5655, 0.8588], ["O", 0.7566, 0.2264, 0.6118], ["O", 0.2621, 0.0792, 0.8917], ["N", 0.5702, 0.3264, 0.9504], ["Si", 0.136, 0.5151, 0.7493], ["O", 0.0069, 0.2242, 0.6062], ["N", 0.3873, 0.2447, 0.7066], ["O", 0.7291, 0.6352, 0.8785], ["N", 0.2872, 0.3727, 0.4527], ["Si", 0.3883, 0.3958, 0.7264], ["Si", 0.471, 0.7945, 0.9207], ["O", 0.866, 0.5046, 0.8254], ["N", 0.6638, 0.1826, 0.7059], ["Si", 0.9916, 0.9515, 0.6421], ["Al", 0.3132, 0.9565, 0.6587], ["Si", 0.8996, 0.921, 0.8325], ["N", 0.1103, 0.1542, 0.4438], ["N", 0.0022, 0.4338, 0.7514], ["Al", 0.4813, 0.4515, 0.6402], ["Al", 0.139, 0.1625, 0.6324], ["N", 0.7907, 0.5065, 0.521], ["O", 0.8949, 0.2432, 0.8192], ["N", 0.1872, 0.7981, 0.8364], ["Al", 0.3432, 0.1027, 0.5209], ["O", 0.8443, 0.4964, 0.9656], ["Al", 0.7209, 0.7253, 0.7109], ["Al", 0.769, 0.8933, 0.578], ["N", 0.3024, 0.5177, 0.5173], ["O", 0.9967, 0.8247, 0.6668], ["N", 0.7731, 0.3201, 0.4714], ["Si", 0.6729, 0.4066, 0.5043], ["Al", 0.2499, 0.1555, 0.7191], ["Al", 0.7961, 0.0517, 0.7085], ["N", 0.2254, 0.2076, 0.5868], ["Si", 0.0722, 0.1169, 0.4951], ["O", 0.804, 0.837, 0.4481], ["N", 0.1167, 0.6062, 0.982], ["O", 0.6229, 0.5136, 0.8215], ["O", 0.3313, 0.2491, 0.8315], ["Al", 0.4916, 0.012, 0.5977], ["O", 0.8877, 0.7518, 0.5171], ["Al", 0.3155, 0.4204, 0.91], ["Si", 0.3563, 0.7593, 0.616], ["O", 0.5948, 0.7857, 0.8247], ["Al", 0.8568, 0.3874, 0.9249], ["N", 0.8753, 0.3574, 0.6839], ["N", 0.3477, 0.4827, 0.9603], ["Al", 0.0067, 0.7245, 0.7081], ["Si", 0.8228, 0.1445, 0.7925], ["Al", 0.6118, 0.9156, 0.6619], ["Al", 0.5894, 0.9814, 0.508], ["Al", 0.4962, 0.7325, 0.7885], ["Si", 0.0822, 0.7743, 0.7987], ["Al", 0.5129, 0.4992, 0.9464], ["N", 0.5247, 0.1581, 0.8801], ["O", 0.2672, 0.9938, 0.711], ["O", 0.1442, 0.0002, 0.64], ["N", 0.0957, 0.8497, 0.751], ["N", 0.8413, 0.9917, 0.9622], ["Al", 0.6879, 0.7893, 0.8681], ["Si", 0.3622, 0.2769, 0.5768], ["Al", 0.2744, 0.918, 0.8624], ["N", 0.3302, 0.7755, 0.6705], ["Si", 0.3854, 0.1339, 0.8568], ["O", 0.6427, 0.6388, 0.4389], ["Al", 0.8818, 0.1168, 0.9279], ["O", 0.9364, 0.7855, 0.8118], ["Si", 0.6199, 0.2719, 0.9027], ["N", 0.3974, 0.5218, 0.6881], ["N", 0.8247, 0.8955, 0.8774], ["N", 0.5948, 0.6502, 0.7474], ["Al", 0.9687, 0.222, 0.6998], ["N", 0.0197, 0.2457, 0.5223], ["N", 0.6116, 0.5979, 0.9827], ["N", 0.9108, 0.1151, 0.7473], ["N", 0.8629, 0.6337, 0.7139], ["O", 0.7334, 0.1541, 0.9073], ["N", 0.7254, 0.3843, 0.8876], ["O", 0.1961, 0.054, 0.5141], ["N", 0.9714, 0.9948, 0.4778], ["N", 0.7406, 0.9443, 0.5225], ["O", 0.9154, 0.2588, 0.9563], ["O", 0.3498, 0.907, 0.6048], ["Si", 0.8022, 0.6484, 0.5399], ["N", 0.9865, 0.4689, 0.9019], ["Al", 0.7342, 0.2952, 0.6629], ["N", 0.6046, 0.74, 0.6664], ["N", 0.5987, 0.8748, 0.9083], ["O", 0.1141, 0.4322, 0.5733], ["Al", 0.9211, 0.3802, 0.4969], ["O", 0.1304, 0.2121, 0.6854], ["N", 0.1904, 0.3086, 0.9057], ["Al", 0.4728, 0.6829, 0.7034], ["O", 0.3438, 0.837, 0.9012], ["O", 0.3912, 0.7733, 0.7482], ["Al", 0.2602, 0.5093, 0.5714], ["O", 0.4625, 0.0038, 0.5404], ["N", 0.7371, 0.7161, 0.5815], ["O", 0.6152, 0.5289, 0.6235], ["O", 0.5184, 0.0185, 0.4624], ["Al", 0.1915, 0.5089, 0.4752], ["O", 0.0246, 0.9988, 0.8215], ["N", 0.1406, 0.6164, 0.7085], ["O", 0.4013, 0.6285, 0.8213], ["N", 0.5349, 0.4473, 0.4786], ["N", 0.9474, 0.741, 0.953], ["Al", 0.244, 0.6408, 0.8357], ["O", 0.6335, 0.325, 0.5438]]}, "structure_after_r2scan": {"lattice_angstrom": [[10.88, 0.0, 0.0], [0.0, 10.88, 0.0], [0.0, 0.0, 32.235]], "sites_fractional": [["Si", 0.0181, 0.0235, 0.4243], ["Si", 0.2152, 0.2568, 0.4208], ["Si", 0.0324, 0.5451, 0.4224], ["Si", 0.2494, 0.7451, 0.4144], ["Si", 0.4408, 0.9626, 0.4201], ["Si", 0.7588, 0.2678, 0.4204], ["Si", 0.5426, 0.5195, 0.4298], ["Si", 0.7286, 0.739, 0.4159], ["Si", 0.1124, 0.3881, 0.376], ["Si", 0.3559, 0.1285, 0.3823], ["Si", 0.1189, 0.8789, 0.3793], ["Si", 0.3869, 0.6142, 0.3826], ["Si", 0.6221, 0.3792, 0.3803], ["Si", 0.8734, 0.1235, 0.3821], ["Si", 0.606, 0.8767, 0.3798], ["Si", 0.8752, 0.629, 0.3799], ["Si", 0.9961, 0.2508, 0.337], ["Si", 0.2462, 0.0002, 0.3368], ["Si", 0.998, 0.7522, 0.337], ["Si", 0.2549, 0.4992, 0.3375], ["Si", 0.4952, 0.2459, 0.3395], ["Si", 0.7438, 0.9996, 0.3392], ["Si", 0.4962, 0.7436, 0.3369], ["Si", 0.754, 0.4989, 0.3376], ["Si", 0.125, 0.125, 0.2953], ["Si", 0.375, 0.375, 0.2953], ["Si", 0.125, 0.625, 0.2953], ["Si", 0.375, 0.875, 0.2953], ["Si", 0.625, 0.125, 0.2953], ["Si", 0.875, 0.375, 0.2953], ["Si", 0.625, 0.625, 0.2953], ["Si", 0.875, 0.875, 0.2953], ["Si", 0.0, 0.0, 0.2531], ["Si", 0.25, 0.25, 0.2531], ["Si", 0.0, 0.5, 0.2531], ["Si", 0.25, 0.75, 0.2531], ["Si", 0.5, 0.0, 0.2531], ["Si", 0.75, 0.25, 0.2531], ["Si", 0.5, 0.5, 0.2531], ["Si", 0.75, 0.75, 0.2531], ["Si", 0.125, 0.375, 0.2109], ["Si", 0.375, 0.125, 0.2109], ["Si", 0.125, 0.875, 0.2109], ["Si", 0.375, 0.625, 0.2109], ["Si", 0.625, 0.375, 0.2109], ["Si", 0.875, 0.125, 0.2109], ["Si", 0.625, 0.875, 0.2109], ["Si", 0.875, 0.625, 0.2109], ["Si", 0.0, 0.25, 0.1688], ["Si", 0.25, 0.0, 0.1688], ["Si", 0.0, 0.75, 0.1688], ["Si", 0.25, 0.5, 0.1688], ["Si", 0.5, 0.25, 0.1688], ["Si", 0.75, 0.0, 0.1688], ["Si", 0.5, 0.75, 0.1688], ["Si", 0.75, 0.5, 0.1688], ["Si", 0.125, 0.125, 0.1266], ["Si", 0.375, 0.375, 0.1266], ["Si", 0.125, 0.625, 0.1266], ["Si", 0.375, 0.875, 0.1266], ["Si", 0.625, 0.125, 0.1266], ["Si", 0.875, 0.375, 0.1266], ["Si", 0.625, 0.625, 0.1266], ["Si", 0.875, 0.875, 0.1266], ["Si", 0.0014, 0.9966, 0.0842], ["Si", 0.2472, 0.2487, 0.0806], ["Si", 0.0014, 0.4949, 0.0836], ["Si", 0.2481, 0.7553, 0.0847], ["Si", 0.4998, 0.0012, 0.0821], ["Si", 0.7564, 0.2486, 0.0863], ["Si", 0.5004, 0.4965, 0.0845], ["Si", 0.7509, 0.754, 0.0866], ["Si", 0.124, 0.375, 0.0365], ["Si", 0.393, 0.1394, 0.0354], ["Si", 0.1256, 0.8768, 0.0382], ["Si", 0.3701, 0.6253, 0.0455], ["Si", 0.6427, 0.3782, 0.0444], ["Si", 0.8796, 0.125, 0.0439], ["Si", 0.635, 0.8771, 0.0423], ["Si", 0.8808, 0.6352, 0.0465], ["Si", 0.009, 0.2258, 0.9955], ["Si", 0.221, 0.0478, 0.0064], ["Si", 0.0203, 0.7213, 0.9985], ["Si", 0.239, 0.5217, 0.9981], ["Si", 0.558, 0.2474, 0.9947], ["Si", 0.745, 0.02, 0.0006], ["Si", 0.5241, 0.7256, 0.0078], ["Si", 0.741, 0.532, 0.004], ["Si", 0.8686, 0.4521, 0.7196], ["O", 0.09, 0.3553, 0.8276], ["Si", 0.1474, 0.1536, 0.9175], ["Si", 0.1013, 0.4013, 0.8773], ["O", 0.1382, 0.6035, 0.7891], ["N", 0.2517, 0.3951, 0.7545], ["O", 0.7953, 0.9853, 0.8095], ["O", 0.2504, 0.624, 0.6086], ["Al", 0.2497, 0.592, 0.6667], ["O", 0.3744, 0.9962, 0.8344], ["N", 0.563, 0.2909, 0.6475], ["O", 0.4708, 0.1605, 0.5895], ["N", 0.3739, 0.395, 0.5954], ["Si", 0.3832, 0.3833, 0.493], ["Si", 0.6472, 0.2673, 0.7456], ["N", 0.4673, 0.0173, 0.6592], ["Al", 0.8718, 0.1041, 0.6083], ["Si", 0.6159, 0.4848, 0.7643], ["O", 0.4824, 0.638, 0.9106], ["Al", 0.8558, 0.8443, 0.9295], ["N", 0.1325, 0.1342, 0.9726], ["O", 0.2168, 0.5096, 0.8723], ["Al", 0.2537, 0.8192, 0.7243], ["Al", 0.6066, 0.2552, 0.5905], ["Si", 0.5061, 0.1652, 0.677], ["O", 0.7171, 0.8851, 0.7041], ["Si", 0.6143, 0.657, 0.6137], ["O", 0.4758, 0.6917, 0.5945], ["Si", 0.8601, 0.8793, 0.4907], ["O", 0.6793, 0.1761, 0.7838], ["N", 0.0254, 0.463, 0.4672], ["Si", 0.0903, 0.2713, 0.5663], ["N", 0.1579, 0.6372, 0.4381], ["O", 0.4607, 0.4177, 0.8828], ["Al", 0.2079, 0.2772, 0.7956], ["Al", 0.6131, 0.0399, 0.8976], ["O", 0.1643, 0.137, 0.7661], ["Al", 0.9389, 0.3741, 0.8023], ["N", 0.9115, 0.9445, 0.5938], ["N", 0.9068, 0.0608, 0.6648], ["Al", 0.98, 0.567, 0.9438], ["N", 0.519, 0.3659, 0.7499], ["Al", 0.0511, 0.0096, 0.7678], ["O", 0.6366, 0.1202, 0.9834], ["O", 0.0186, 0.1038, 0.8999], ["O", 0.3455, 0.8533, 0.4364], ["N", 0.7411, 0.4009, 0.7486], ["N", 0.64, 0.9379, 0.607], ["N", 0.383, 0.2471, 0.5205], ["Si", 0.7342, 0.4887, 0.8504], ["O", 0.4518, 0.7987, 0.9705], ["Al", 0.5148, 0.5664, 0.8613], ["O", 0.7503, 0.2062, 0.6101], ["O", 0.2552, 0.0696, 0.8927], ["N", 0.5557, 0.3389, 0.9515], ["Si", 0.1314, 0.4981, 0.7473], ["O", 0.0005, 0.2076, 0.6043], ["N", 0.3798, 0.2254, 0.7032], ["O", 0.6817, 0.6192, 0.8704], ["N", 0.288, 0.3642, 0.4506], ["Si", 0.3815, 0.3751, 0.7235], ["Si", 0.4649, 0.7909, 0.9205], ["O", 0.8568, 0.4927, 0.8247], ["N", 0.6586, 0.1609, 0.7036], ["Si", 0.9856, 0.9332, 0.64], ["Al", 0.3073, 0.94, 0.6559], ["Si", 0.9007, 0.8948, 0.8308], ["N", 0.1091, 0.1474, 0.4415], ["N", 0.9957, 0.4206, 0.751], ["Al", 0.4762, 0.4321, 0.6373], ["Al", 0.1331, 0.1466, 0.6306], ["N", 0.7914, 0.4942, 0.5192], ["O", 0.8898, 0.2288, 0.8162], ["N", 0.1874, 0.7837, 0.8338], ["Al", 0.3631, 0.0833, 0.5079], ["O", 0.8308, 0.4864, 0.9641], ["Al", 0.7146, 0.7051, 0.7086], ["Al", 0.7635, 0.8772, 0.5756], ["N", 0.3015, 0.5028, 0.516], ["O", 0.9911, 0.8059, 0.6644], ["N", 0.7739, 0.3093, 0.4699], ["Si", 0.673, 0.3947, 0.5028], ["Al", 0.2438, 0.1374, 0.7174], ["Al", 0.7907, 0.0304, 0.7071], ["N", 0.2196, 0.1944, 0.586], ["Si", 0.0802, 0.1063, 0.493], ["O", 0.8092, 0.8274, 0.4466], ["N", 0.1087, 0.5974, 0.9818], ["O", 0.6116, 0.4864, 0.8168], ["O", 0.3201, 0.2351, 0.83], ["Al", 0.4871, 0.9949, 0.5954], ["O", 0.8862, 0.7423, 0.5166], ["Al", 0.3098, 0.4156, 0.9101], ["Si", 0.3502, 0.7411, 0.6143], ["O", 0.5983, 0.7891, 0.8167], ["Al", 0.8413, 0.3742, 0.9235], ["N", 0.871, 0.3357, 0.6827], ["N", 0.3378, 0.4815, 0.9599], ["Al", 0.0006, 0.7033, 0.7051], ["Si", 0.8193, 0.1235, 0.7919], ["Al", 0.6061, 0.8966, 0.6597], ["Al", 0.5878, 0.9704, 0.5061], ["Al", 0.4959, 0.7176, 0.786], ["Si", 0.0853, 0.758, 0.7954], ["Al", 0.5017, 0.5112, 0.955], ["N", 0.5027, 0.1662, 0.8853], ["O", 0.2656, 0.9768, 0.7085], ["O", 0.1382, 0.9833, 0.6382], ["N", 0.0966, 0.8327, 0.7479], ["N", 0.8341, 0.979, 0.9602], ["Al", 0.679, 0.7899, 0.8628], ["Si", 0.3577, 0.2558, 0.573], ["Al", 0.2692, 0.9043, 0.8618], ["N", 0.3243, 0.7565, 0.6686], ["Si", 0.3715, 0.1263, 0.8587], ["O", 0.6406, 0.6352, 0.4395], ["Al", 0.8756, 0.1029, 0.9245], ["O", 0.9379, 0.7657, 0.8053], ["Si", 0.5674, 0.308, 0.8995], ["N", 0.3912, 0.5022, 0.6856], ["N", 0.8352, 0.8489, 0.8746], ["N", 0.5885, 0.628, 0.7446], ["Al", 0.9626, 0.2, 0.6983], ["N", 0.0224, 0.2326, 0.5204], ["N", 0.6097, 0.6055, 0.9864], ["N", 0.9058, 0.0933, 0.746], ["N", 0.8563, 0.6127, 0.7108], ["O", 0.7452, 0.1238, 0.8959], ["N", 0.7084, 0.3756, 0.8859], ["O", 0.209, 0.0464, 0.5091], ["N", 0.9757, 0.9845, 0.4767], ["N", 0.739, 0.9329, 0.5196], ["O", 0.9057, 0.2471, 0.9547], ["O", 0.3432, 0.8877, 0.6028], ["Si", 0.8007, 0.6356, 0.538], ["N", 0.9771, 0.4546, 0.9014], ["Al", 0.7293, 0.2748, 0.6611], ["N", 0.5979, 0.7209, 0.6644], ["N", 0.5863, 0.8744, 0.9024], ["O", 0.1096, 0.4176, 0.5728], ["Al", 0.9239, 0.3668, 0.4952], ["O", 0.1235, 0.1925, 0.684], ["N", 0.1871, 0.3006, 0.9055], ["Al", 0.4669, 0.6622, 0.7013], ["O", 0.3332, 0.8236, 0.9018], ["O", 0.3881, 0.7533, 0.7458], ["Al", 0.2572, 0.4909, 0.5695], ["O", 0.4639, 0.9851, 0.5394], ["N", 0.7301, 0.7006, 0.5791], ["O", 0.6106, 0.5115, 0.6216], ["O", 0.4876, 0.0251, 0.4661], ["Al", 0.1921, 0.4993, 0.4733], ["O", 0.0247, 0.977, 0.8202], ["N", 0.1334, 0.5951, 0.7055], ["O", 0.4073, 0.6227, 0.8235], ["N", 0.5351, 0.4368, 0.4772], ["N", 0.9377, 0.7266, 0.9532], ["Al", 0.2467, 0.6281, 0.8348], ["O", 0.6355, 0.3106, 0.5421]]}, "definitions": "The barrier for holes is the channel's valence edge less the insulator's, and that for electrons is the insulator's conduction edge less the channel's. By our own rule, the glass's valence edge passes over one filled level for every 20 anions, which in oxides usually puts it 0.2 to 0.7 eV under the highest, and with nitrogen can put it further. Its conduction edge passes over up to as many empty levels that are spread over fewer than ten atoms.", "run_times": ["r²SCAN and HSE06 on the channel's crystal in our DFT code (8 atoms): 26 s on 16 vCPUs (Intel Xeon).", "melt, quench and vibrations of the glass with PET-MAD, 6 runs (130 atoms): 3,363 to 4,250 s each on 4 vCPUs (AMD EPYC).", "r²SCAN relaxation of the glass in our DFT code, 6 runs (130 atoms): 141 to 482 s each on 16 vCPUs (AMD EPYC, Intel Xeon).", "levels of the glass in our DFT code, once with HSE06 and twice with dielectric-dependent PBE0, 6 runs (130 atoms): 267 to 592 s each on 16 vCPUs (Intel Xeon).", "melt and quench of the insulator on the channel with PET-MAD, 10 runs (247 atoms): 721 to 1,587 s each on 16 vCPUs (AMD EPYC, Intel Xeon).", "r²SCAN relaxation of the stack in our DFT code, 10 runs (247 atoms): 88 to 281 s each on 16 vCPUs (AMD EPYC, Intel Xeon)."]}